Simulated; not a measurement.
{"formula": "RbCeSe2", "space_group": "R-3m", "property": "magnetic ordering temperature, exchange couplings and magnons", "method": {"name": "r²SCAN+rVV10 fit to collinear orders' energies, with a classical Monte Carlo", "program": "The DFT code and UppASD 6.0.2", "known_error": "Our tests had too few crystals with such spins to give its error."}, "notes": ["These values belong to the calculated collinear order, which may well not be the real one, and another order would have others.", "The couplings are from the energies of collinear orders, with the relaxed crystal held. 14 runs were made, in cells of up to 16 atoms. The k-meshes have 36 to 100 points.", "The Curie–Weiss temperature is much rougher than an ordering temperature, and can have the wrong sign where couplings compete.", "With the same couplings, quantum spins S would have mean-field and Curie–Weiss temperatures (S + 1)/S times as large as these classical ones.", "The remaining notes are on the crystal's structure and ground state.", "r²SCAN leaves the 4f electron of trivalent Ce at the Fermi level, which can make an insulator a metal. A partly filled 4f shell has several states in r²SCAN, and a calculation can end in one that is up to 0.1 eV per atom above the lowest.", "r²SCAN+rVV10 can choose the wrong magnetic order, or give one to a crystal that really has none."], "caution": "Some of these results are doubtful; see the notes after them.", "structure": {"cell": {"a": 4.394, "c": 23.62}, "sites": [["Rb", "3a", 0, 0, 0], ["Ce", "3b", 0, 0, 0.5], ["Se", "6c", 0, 0, 0.2343]], "relaxed_in": "r²SCAN+rVV10", "starting_structure": "a measured one from the Crystallography Open Database"}, "values": {"neel_temperature_K": null}, "ground_state": {"method": "r²SCAN+rVV10", "program": "dft", "energy_above_hull_meV_per_atom": 0, "magnetic_order": "antiferromagnetic", "kind_of_order_is_decided_in_this_method": false}, "notes_on_the_results": {"notes": ["Because of the f moments of Ce, none of the figures below is given as a value.", "They are fitted to E = −Σ J e·e over pairs of unit vectors, so a positive J favours parallel spins. There are 4 couplings, out to 8.8 Å, which take in those of longer bonds. Of the couplings, 1 is too small to tell from none, and taken as none. The fit misses the energies by 0.00 meV per spin, where those energies span 0.46 meV per spin. The spins are Ce 1.0 μB, by the orders' net moments. Spin–orbit coupling is left out, and the functional describes the f moments of Ce badly, so what follows may be far from the truth. One of the orders lies 0.13 meV per spin below the calculated order.", "The chief couplings in meV, each with the first atom's number of such neighbours and how their spins lie: Ce–Ce −0.11 (6 at 4.39 Å, 67% opposed), +0.03 (6 at 7.61 Å, 67% opposed), −0.02 (6 at 8.79 Å, parallel).", "All of one atom's couplings add up to: Ce +0.06 meV. In such a sum each counts as positive where it favours this order. In the model, parallel spins lie 0.33 meV per spin above this order, with the structure held.", "Cooled in UppASD, the model ends in a spiral or canted state, 0.27 meV per spin below this order. That gain is 90.5% of the cooled state's energy. In that state the Ce–Ce pairs at 4.39 Å that are parallel in this order have a mean cosine of −0.50, and the Ce–Ce pairs at 7.61 Å that are opposed in this order have a mean cosine of +1.00.", "In a classical Monte Carlo (UppASD) the cooled state orders at 1.1 K, against 2.3 K in mean field. That state isn't the collinear order that was calculated. In one direction its order has next to no stiffness, since its layers or chains are hardly coupled or since couplings cancel, and a lone layer or chain of such spins never quite orders. So the Monte Carlo's figure is only an estimate: the temperature at which the order spreads across the finite sample that was simulated, or across one of its layers. Whether and where the real crystal orders would depend on its anisotropy and on quantum fluctuations, which are left out. The Curie–Weiss temperature is −2.3 K.", "The remaining notes are on the crystal's structure and ground state.", "The magnetic order is undecided, since the lowest states are too close to rank with confidence.", "Beside the open 4f shell of trivalent Ce, the gap in r²SCAN+rVV10 usually opens at the 4f levels, and one of this size was typically a third of HSE06's in our tests."]}, "run_times": {"this_property": ["r²SCAN+rVV10 single point, 6 runs (8 atoms, spin-polarised): from 52 s to 93 s (both of those: 100 k-points) on 4 vCPUs (AMD EPYC), summing to 7.0 min.", "r²SCAN+rVV10 single point, 8 runs (16 atoms, spin-polarised): from 29 s (36 k-points) to 80 s (48 k-points) on 16 vCPUs (AMD EPYC), summing to 6.7 min.", "UppASD, classical Heisenberg Monte Carlo temperature scan with the model's ground state (2 spins and 18 couplings per cell, supercells of some thousands of spins): 78 s on 16 vCPUs (AMD EPYC).", "Together these used 2.6 vCPU-hours."]}}